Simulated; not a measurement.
{"formula": "Cu3Pt4O12", "space_group": "Im-3", "property": "magnetic ground state among collinear orders", "method": {"name": "r²SCAN", "program": "dft", "known_error": "On oxides and halides that come out as metals without a U in our tests, it told rightly whether a magnet has a net moment or is an antiferromagnet in 25 of 44, and gave moments to 32 of 38 that have no magnetic order. Its competing phases and elements may have used any of our builds. Put on one zero, their energies agreed within 0.13 meV per atom in nine of ten, but about one magnetic run in fifty ended in another state."}, "notes": ["The moments are spins alone, and a site's is that within a sphere whose radius is about 0.4 of its atom's shortest bond.", "The values with spin–orbit coupling rest on a further run, with no atom moved and the spins started along c. All the others leave it out.", "r²SCAN binds monovalent Cu in oxides too weakly against divalent Cu and the metal, by about 0.1 eV for each Cu atom in our test against measurement. So it makes Cu₂O unstable against CuO and Cu, though the real one is stable.", "Without a U, r²SCAN can turn an insulating oxide or halide with moments into a metal.", "r²SCAN can give a metal moments that are too large, or that the real one lacks, and can choose the wrong order."], "caution": "Some of these results are doubtful; see the notes after them.", "values": {"magnetic_order": "antiferromagnetic", "kind_of_order_is_decided_in_this_method": false, "net_moment_μB_per_formula_unit": 0.0, "site_moments_μB": {"Cu": [0.21, -0.21]}, "with_spin_orbit": {"sizes_of_spin_moments_μB": {"Cu": 0.25}}, "without_it_on_the_same_k_points": {"sizes_of_spin_moments_μB": {"Cu": 0.23}}, "list_of_orders": [{"order": "spins opposed in 1/3 of the Cu–Cu pairs at 3.71 Å", "energy_meV_per_magnetic_atom": -12.3}, {"order": "the ground state's order (spins opposed in all of the Cu–Cu pairs at 3.71 Å)", "energy_meV_per_magnetic_atom": -12.3}, {"order": "parallel spins", "energy_meV_per_magnetic_atom": -7.2}, {"order": "spins opposed in 2/3 of the Cu–Cu pairs at 3.71 Å", "energy_meV_per_magnetic_atom": -5.3}, {"order": "no moments", "energy_meV_per_magnetic_atom": 0}]}, "structure": {"cell": {"a": 7.416}, "sites": [["Cu", "6b", 0, 0.5, 0.5], ["Pt", "8c", 0.25, 0.25, 0.25], ["O", "24g", 0, 0.1791, 0.3253]], "relaxed_in": "r²SCAN", "starting_structure": "a calculated one from the Alexandria database"}, "ground_state": {"method": "r²SCAN", "program": "dft", "energy_above_hull_meV_per_atom": 66}, "notes_on_the_results": {"notes": ["By their coarse meshes of k-points, the list's energies can be several meV off.", "The magnetic order is undecided, since the lowest states are too close to rank with confidence. One of them has a net moment of 1.0 μB per formula unit, and the values are for another. Spins are opposed in all of the Cu–Cu pairs at 3.71 Å and in none at 5.24 Å. The spins form alternating (111) layers, 2.1 Å apart.", "This is the lowest state found from eight collinear starts. The list's distances and energies, per Cu, are from rougher runs with fewer k-points, on the structure relaxed from parallel spins. With the two compared states relaxed and with the full k-points, this state lies 1.8 meV per Cu below parallel spins."]}}